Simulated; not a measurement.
{"material": "amorphous Ge₂₄Ag₉Te₆₇", "nominal_atomic_percent": {"Ag": 9.0, "Ge": 24.0, "Te": 67.0}, "how_its_cells_were_made": "The learned potential PET-MAD-S 1.6 cooled 6 melts of about 100 atoms (starting temperature 900 to 1000 K) at 6.9 to 7.8 K/ps, under 1 GPa and with its pressure corrected to DFT's, to 45% of their starting temperature, and then to 300 K in a few ps. VASP, in r²SCAN+rVV10 without spin, then relaxed each glass's atoms and volume at 0 K. The melts were cooled under a load, which was chosen to bring six trial glasses near their measured densities. So fast a quench leaves more disorder than a real glass has, and the composition may really crystallise or unmix.", "cell": "Number 4 of 6. One cell's values scatter about the glass's.", "atoms_in_the_cell": {"Ag": 10, "Ge": 24, "Te": 68}, "structure": {"method": "A learned potential's quench, last relaxed in r²SCAN+rVV10 by our DFT code.", "cubic_cell_side_angstrom": 14.784, "positions_angstrom": {"Ag": [[5.84, 14.05, 10.39], [2.82, 8.01, 10.23], [1.51, 7.85, 3.54], [1.33, 6.27, 6.02], [11.03, 6.59, 6.82], [0.43, 13.19, 3.05], [8.78, 3.71, 2.37], [14.21, 2.68, 9.65], [8.52, 7.6, 4.42], [14.74, 1.04, 4.71]], "Ge": [[3.0, 4.48, 8.7], [9.3, 6.86, 8.84], [11.03, 7.72, 3.6], [2.15, 4.55, 0.32], [13.49, 8.86, 5.76], [13.04, 9.9, 0.65], [12.96, 2.58, 13.17], [5.51, 10.03, 3.29], [10.55, 0.89, 3.5], [10.59, 11.29, 6.69], [4.7, 7.8, 0.07], [6.06, 7.44, 8.41], [10.67, 3.34, 7.88], [11.84, 14.7, 8.23], [10.75, 13.71, 12.33], [7.63, 10.14, 10.94], [7.76, 12.62, 5.55], [13.37, 13.37, 13.97], [14.48, 6.2, 12.54], [1.51, 4.57, 12.69], [3.9, 0.39, 4.52], [5.79, 3.38, 11.55], [2.25, 11.13, 0.89], [7.46, 1.9, 5.52]], "Te": [[13.92, 14.36, 10.14], [8.05, 9.92, 2.68], [0.05, 7.59, 10.28], [4.47, 1.95, 13.45], [13.14, 6.41, 4.94], [14.53, 3.31, 3.07], [11.57, 7.76, 1.0], [13.0, 12.74, 6.63], [13.5, 10.28, 12.86], [7.89, 12.86, 2.84], [5.82, 14.54, 6.21], [10.31, 12.27, 9.33], [2.67, 12.82, 4.59], [7.25, 12.01, 9.14], [11.6, 12.12, 0.91], [3.25, 10.18, 13.35], [8.76, 2.8, 11.51], [7.02, 5.58, 3.31], [4.19, 7.88, 2.74], [9.46, 4.49, 5.81], [1.11, 13.48, 0.38], [4.5, 12.11, 1.97], [7.52, 11.25, 13.4], [9.31, 4.05, 14.43], [8.88, 1.62, 8.91], [2.77, 4.49, 4.42], [10.63, 10.65, 13.18], [12.17, 5.07, 13.48], [3.6, 5.28, 11.26], [7.24, 5.12, 8.64], [1.55, 2.17, 1.3], [11.26, 5.21, 9.59], [1.98, 12.49, 12.12], [4.7, 1.55, 2.34], [7.51, 1.18, 2.82], [2.56, 1.79, 9.64], [13.24, 11.68, 9.59], [0.38, 6.06, 1.56], [0.22, 10.19, 2.42], [9.65, 0.23, 5.93], [3.65, 7.52, 7.61], [1.21, 9.25, 6.03], [7.44, 7.92, 0.08], [3.81, 12.78, 8.45], [0.61, 2.16, 12.1], [5.58, 10.56, 5.88], [12.06, 10.18, 3.99], [12.79, 14.03, 4.0], [12.72, 1.05, 0.58], [1.61, 13.89, 7.03], [5.34, 1.83, 9.34], [5.8, 8.29, 10.95], [11.89, 9.11, 7.79], [7.97, 13.93, 12.61], [11.28, 3.55, 3.8], [0.34, 5.3, 8.63], [5.43, 4.78, 5.45], [2.3, 1.99, 5.92], [2.35, 10.9, 9.79], [0.98, 7.78, 14.2], [10.08, 0.21, 14.64], [9.91, 8.83, 10.8], [7.73, 8.86, 6.82], [13.01, 2.32, 7.21], [7.81, 5.88, 12.99], [4.68, 5.07, 0.36], [4.42, 14.03, 12.81], [11.42, 1.52, 11.28]]}}, "density": {"method": "The volume that VASP's r²SCAN+rVV10 gave after the learned potential's quench.", "known_error": "It was about 4% under the measured density in 32 chalcogenide glasses and films.", "g_per_cm3": 5.91}, "thermal_conductivity": {"method": "Calculated by the harmonic theory of Allen and Feldman, in r²SCAN+rVV10 without spin, by our plane-wave PAW DFT code. That relaxed the cell's atoms again at its volume, to 0.003 eV/Å, and found its force constants by perturbation theory, at 420 eV and Γ. They were interpolated to 4×4×4 wavevectors. The long-ranged forces of the Born charges are left out in this cell, where the filled and empty levels at that k-point, which may be a defect's, lie within 0.5 eV, and the levels there are smeared by 0.05 eV. A mode's diffusivity sums its couplings to the others by the heat flux, and we gave that sum's delta function a Gaussian's standard deviation of 0.28 meV, which is four spacings of the lower half of the modes. The modes have Bose–Einstein statistics, and the structure is frozen at every temperature. Anharmonicity, the long free paths of sound waves, any electrons' heat and a film's interfaces are left out.", "known_error": "It usually reads low, and it failed its check on changes. For about 35 chalcogenide glasses and films at room temperature, it gave a median of about 0.75 of the measured value, and 0.6 to 1.15 for eight in ten. Most bulk selenides read about 0.7, as did Ge₂Sb₂Te₅, the best-measured film, while one laboratory's films and two Te-rich glasses mostly read high. It followed the changes among bulk Ge–Ga–Se glasses, but among like tellurides it did worse than assuming none. Other temperatures are unchecked, and many such glasses soften or crystallise below 600 K.", "at_300_k_w_per_m_k": 0.143, "along_x_y_and_z_at_300_k_w_per_m_k": [0.15, 0.145, 0.136], "by_temperature_w_per_m_k": {"100 K": 0.136, "150 K": 0.14, "200 K": 0.142, "250 K": 0.143, "300 K": 0.143, "400 K": 0.144, "500 K": 0.144, "600 K": 0.144}}, "run_times": ["r²SCAN+rVV10 relaxation, perturbation theory and Allen–Feldman sums in our DFT code (102 atoms): 3,800 s on 16 vCPUs (AMD EPYC)."]}